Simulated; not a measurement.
{"material": "amorphous SiO₂/largely crystalline HfO₂ with an oxide layer of 75% Sn and 25% Ga", "family": "dipole layers between amorphous silica and largely crystalline hafnia", "design": {"dopant": "Sn", "codopant": "Ga", "share": 25}, "added_cations_1e14_per_cm2": {"Ga": 1.81, "Sn": 5.44}, "method": "Learned potentials made this structure. NEP89 quenched the two films, and PET-MAD relaxed them, and then, with every mass set to 25 u, melted the middle of the stack at 5000 K, held it at 3200 K for 4.5 ps, cooled it to 1400 K in 9 ps and then to 100 K, and relaxed it. r²SCAN at 500 eV (PAW, Γ point, dipole correction) then relaxed it for up to 12 steps, towards 0.12 eV/Å. Atoms tagged 0 stayed where the potentials put them, and those tagged 2 moved as one body. The undoped stacks' and crystalline oxides' values were calculated beforehand in the DFT code, with the same PAW files. A threshold shift is the vacuum step of a blank, which is the same stack with a layer of HfO₂, less this stack's.", "check_against_measurements": "This method missed its check: for six elements, differences between mean shifts were 0.32 V off, where 0.25 was allowed and predicting no change gives 0.44. That supports a large change's direction, and not its size. The other quantities are unchecked. No measured shift was compared for Ga. No measured shift was compared for Sn.", "limits": "There is no silicon channel, gate metal or fixed charge, and the layer was put at the interface by hand. The potentials have no explicit long-range electrostatics. PET-MAD's energies favour large dipoles more than r²SCAN's do, so it probably exaggerates differences between layers. The slab's free faces can set its gap. The melt's height is fixed by an assumed volume for each oxide, which the added thickness mostly repeats.", "note": "This is one small glass. Its step scatters from glass to glass by 0.6 to 1.2 V, depending on the layer, so only the mean of many is a prediction. A state's shares are as the DFT code divides it among the atoms, and another division would give other shares.", "zero_of_the_shifts": "The blank only adds HfO₂ to HfO₂, which should shift nothing, yet its vacuum step lies 0.26 ± 0.05 V from that of the stack with no layer, for an unknown cause. So the zero of these shifts is unsure by about that much, and those from the blank were mostly more negative than the measured ones.", "threshold_shift_of_all_cells_V": {"mean": 0.114, "standard_error": 0.069, "cells": 120, "mean_from_the_stack_with_no_layer": 0.375}, "r2SCAN": {"vacuum_step_hafnia_less_silica_eV": -2.618, "slab_gap_eV": 1.551, "highest_filled_state_shares": {"O": 0.97, "Si": 0.02, "Hf": 0.0, "Sn": 0.01, "Ga": 0.0}, "lowest_empty_state_shares": {"O": 0.55, "Si": 0.03, "Hf": 0.04, "Sn": 0.38, "Ga": 0.0}, "threshold_shift_V": 1.473, "largest_force_left_eV_per_angstrom": 0.695, "dopants": {"Ga": {"effective_coordination_number": 3.89, "oxygen_bond_angstrom": 1.847, "share_of_its_oxygens_on_Si": 0.43, "share_of_its_oxygens_on_Hf": 0.43}, "Sn": {"effective_coordination_number": 4.99, "oxygen_bond_angstrom": 2.037, "share_of_its_oxygens_on_Si": 0.62, "share_of_its_oxygens_on_Hf": 0.42}}, "Si_O_Si_bridges": 38, "oxygens_on_one_Si": 21, "O_O_bonds": 0}, "structure_from_the_learned_potentials": {"cell_angstrom": [10.5, 10.5, 29.0], "elements": "O O O O O O O O O Si O O Si Si O Si Si Si O O O O O O O Si O O O O O Si O O O O O O O O O O Si Si Si O Si O O O Si O O O Si Si O O Si Si Si O Si O Si Si O O Si O Si Si O Hf O O Hf Hf Hf O O Hf Hf O O O O Hf O O O O Hf Hf Hf Hf Hf O O O O Hf Hf O O O Hf O Hf O O O Hf Hf O O Hf O O Hf O Hf O O O Hf Hf O O O O O O Hf O O O O O O O O O O O O Sn O O O Ga O O Sn O O Sn Sn O Sn O O Ga O Sn O O", "tags": "01101110110101000101001000100111001000011100110111111101000100000100111121112212122111121122111111222112222212221121222222121221111122122212111111111111111111111111111", "positions_angstrom": [[2.528, 2.356, 7.691], [5.257, 2.428, 12.84], [9.643, 10.298, 10.732], [9.384, 2.866, 5.418], [2.976, 6.484, 12.779], [2.641, 3.429, 11.917], [10.355, 0.846, 13.134], [5.701, 1.542, 8.076], [3.955, 2.01, 10.06], [2.406, 8.512, 9.554], [9.777, 0.232, 5.688], [2.162, 7.99, 11.066], [1.121, 2.605, 8.465], [9.746, 10.034, 12.328], [4.651, 5.591, 5.148], [5.046, 5.304, 8.302], [5.757, 1.38, 6.463], [10.237, 9.393, 9.529], [10.267, 6.33, 7.504], [7.92, 1.806, 12.735], [6.161, 8.542, 7.806], [0.676, 4.146, 8.308], [8.486, 5.593, 14.468], [8.3, 8.687, 6.136], [2.06, 7.514, 8.289], [2.782, 2.344, 6.072], [6.526, 2.233, 10.574], [6.246, 7.569, 5.363], [6.214, 5.723, 7.271], [10.065, 7.836, 9.941], [1.325, 9.718, 9.328], [1.734, 7.776, 12.674], [2.756, 3.814, 5.384], [6.211, 10.37, 5.989], [0.33, 7.028, 16.317], [10.495, 1.789, 7.623], [9.468, 9.701, 8.142], [2.093, 6.323, 5.979], [4.251, 1.66, 5.85], [3.962, 8.968, 9.361], [1.315, 2.206, 9.996], [6.474, 8.495, 10.317], [6.706, 8.83, 6.309], [8.045, 3.649, 6.004], [6.728, 2.675, 12.128], [2.653, 8.756, 13.744], [3.29, 5.213, 5.967], [8.58, 6.821, 11.809], [2.486, 0.768, 11.846], [4.911, 6.599, 9.255], [4.767, 2.009, 14.315], [5.441, 3.997, 9.126], [0.665, 6.701, 13.464], [0.551, 5.643, 11.12], [1.117, 7.121, 7.018], [0.031, 8.439, 17.056], [1.428, 1.684, 5.423], [7.371, 4.934, 5.176], [9.78, 4.975, 8.27], [2.626, 2.11, 10.978], [6.162, 5.963, 5.665], [6.855, 2.518, 6.028], [9.676, 9.382, 6.572], [8.59, 4.231, 7.444], [10.389, 1.69, 5.992], [5.39, 8.171, 9.195], [3.717, 4.89, 7.497], [0.492, 8.458, 6.326], [7.123, 5.239, 13.648], [9.053, 5.4, 9.627], [5.387, 2.411, 9.436], [9.687, 6.436, 10.719], [3.563, 9.032, 23.852], [7.115, 1.595, 16.695], [9.945, 2.641, 20.177], [1.284, 9.387, 17.632], [1.814, 2.632, 23.422], [1.815, 7.88, 23.419], [10.402, 5.549, 15.052], [7.066, 6.591, 23.788], [3.728, 5.451, 20.162], [3.563, 5.216, 22.321], [5.314, 7.88, 23.42], [6.149, 3.381, 16.954], [7.931, 2.516, 18.546], [1.85, 4.711, 14.677], [6.974, 5.382, 20.25], [0.068, 10.467, 22.321], [8.832, 1.817, 15.504], [2.995, 4.739, 17.213], [0.062, 3.782, 23.845], [5.313, 9.347, 22.032], [10.029, 3.622, 18.535], [3.136, 2.085, 19.312], [5.34, 6.798, 19.684], [1.726, 9.262, 19.539], [6.493, 3.915, 18.842], [4.494, 6.774, 15.536], [0.065, 6.593, 23.788], [3.566, 1.342, 23.794], [1.815, 4.096, 22.03], [4.86, 4.945, 16.196], [6.517, 9.626, 18.759], [8.816, 9.351, 22.028], [1.816, 1.369, 21.84], [8.818, 6.622, 21.834], [8.814, 2.63, 23.414], [0.065, 9.034, 23.846], [9.071, 1.001, 19.574], [7.061, 3.78, 23.841], [5.311, 1.368, 21.834], [7.065, 1.341, 23.785], [8.832, 6.542, 19.507], [2.161, 5.46, 18.979], [5.314, 6.619, 21.836], [2.113, 7.403, 19.19], [5.312, 2.63, 23.415], [8.814, 4.099, 22.027], [8.82, 1.371, 21.832], [0.064, 5.216, 22.32], [1.817, 6.618, 21.836], [7.064, 10.464, 22.319], [0.053, 10.198, 20.196], [3.564, 3.783, 23.847], [5.466, 8.975, 13.0], [7.063, 5.216, 22.319], [3.564, 10.465, 22.325], [0.124, 5.408, 19.803], [8.524, 5.04, 18.262], [8.061, 0.032, 17.778], [7.191, 7.782, 19.391], [3.149, 0.127, 19.946], [1.817, 9.344, 22.028], [8.816, 7.883, 23.416], [5.531, 0.452, 17.563], [3.564, 6.591, 23.791], [0.065, 1.341, 23.791], [5.312, 4.097, 22.025], [4.793, 8.525, 18.973], [7.065, 9.032, 23.845], [4.862, 2.937, 19.417], [0.301, 4.062, 16.623], [5.54, 5.633, 18.045], [3.98, 3.205, 15.168], [10.307, 3.848, 13.542], [6.292, 6.574, 13.126], [1.512, 4.826, 12.659], [6.015, 1.376, 15.091], [6.098, 4.609, 14.698], [3.657, 0.795, 14.42], [10.192, 0.766, 16.293], [1.701, 3.436, 19.118], [10.328, 1.565, 17.932], [2.095, 3.196, 16.053], [2.955, 1.735, 17.363], [9.911, 9.496, 15.993], [7.111, 8.179, 12.139], [1.867, 0.218, 13.603], [1.227, 1.361, 15.287], [3.756, 10.352, 16.555], [0.588, 9.122, 12.676], [9.722, 7.965, 18.419], [9.325, 2.325, 13.731], [7.187, 4.23, 12.365], [4.444, 7.497, 13.741], [8.397, 9.446, 12.918], [7.203, 0.151, 20.24]]}, "structure_after_r2SCAN": {"cell_angstrom": [10.5, 10.5, 29.0], "elements": "O O O O O O O O O Si O O Si Si O Si Si Si O O O O O O O Si O O O O O Si O O O O O O O O O O Si Si Si O Si O O O Si O O O Si Si O O Si Si Si O Si O Si Si O O Si O Si Si O Hf O O Hf Hf Hf O O Hf Hf O O O O Hf O O O O Hf Hf Hf Hf Hf O O O O Hf Hf O O O Hf O Hf O O O Hf Hf O O Hf O O Hf O Hf O O O Hf Hf O O O O O O Hf O O O O O O O O O O O O Sn O O O Ga O O Sn O O Sn Sn O Sn O O Ga O Sn O O", "tags": "01101110110101000101001000100111001000011100110111111101000100000100111121112212122111121122111111222112222212221121222222121221111122122212111111111111111111111111111", "positions_angstrom": [[2.528, 2.356, 7.691], [5.328, 2.295, 12.82], [9.673, 10.32, 10.736], [9.384, 2.866, 5.418], [3.078, 6.513, 12.708], [2.795, 3.527, 11.783], [10.419, 0.846, 13.149], [5.701, 1.542, 8.076], [4.005, 1.96, 10.042], [2.433, 8.534, 9.508], [9.777, 0.232, 5.688], [2.211, 8.014, 11.029], [1.121, 2.605, 8.465], [9.795, 10.037, 12.319], [4.651, 5.591, 5.148], [5.046, 5.304, 8.302], [5.757, 1.38, 6.463], [10.257, 9.415, 9.514], [10.267, 6.33, 7.504], [8.003, 1.763, 12.663], [6.161, 8.542, 7.806], [0.676, 4.146, 8.308], [8.626, 5.62, 14.404], [8.3, 8.687, 6.136], [2.06, 7.514, 8.289], [2.782, 2.344, 6.072], [6.57, 2.222, 10.536], [6.246, 7.569, 5.363], [6.214, 5.723, 7.271], [10.083, 7.867, 9.952], [1.346, 9.744, 9.326], [1.82, 7.792, 12.613], [2.756, 3.814, 5.384], [6.211, 10.37, 5.989], [0.705, 7.076, 16.143], [10.495, 1.789, 7.623], [9.468, 9.701, 8.142], [2.093, 6.323, 5.979], [4.251, 1.66, 5.85], [3.986, 8.989, 9.336], [1.352, 2.193, 10.009], [6.476, 8.466, 10.339], [6.706, 8.83, 6.309], [8.045, 3.649, 6.004], [6.786, 2.624, 12.081], [2.728, 8.744, 13.737], [3.29, 5.213, 5.967], [8.642, 6.793, 11.819], [2.642, 0.902, 11.977], [4.906, 6.602, 9.259], [4.906, 1.872, 14.304], [5.44, 4.004, 9.146], [0.749, 6.732, 13.375], [0.621, 5.673, 11.04], [1.117, 7.121, 7.018], [0.576, 8.496, 16.831], [1.428, 1.684, 5.423], [7.371, 4.934, 5.176], [9.78, 4.975, 8.27], [2.697, 2.147, 10.946], [6.162, 5.963, 5.665], [6.855, 2.518, 6.028], [9.676, 9.382, 6.572], [8.59, 4.231, 7.444], [10.389, 1.69, 5.992], [5.401, 8.166, 9.186], [3.717, 4.89, 7.497], [0.492, 8.458, 6.326], [7.253, 5.214, 13.617], [9.063, 5.408, 9.634], [5.415, 2.414, 9.412], [9.731, 6.448, 10.688], [3.907, 9.036, 23.666], [7.309, 1.678, 16.548], [10.168, 2.723, 20.008], [2.067, 9.411, 17.305], [2.158, 2.636, 23.236], [2.158, 7.885, 23.233], [10.541, 5.572, 14.926], [7.409, 6.596, 23.602], [4.084, 5.448, 20.005], [3.907, 5.221, 22.135], [5.658, 7.884, 23.234], [6.029, 3.185, 17.057], [8.02, 2.644, 18.528], [2.018, 4.73, 14.532], [7.338, 5.331, 20.027], [0.411, 10.471, 22.135], [8.974, 1.959, 15.391], [3.162, 4.755, 17.097], [0.405, 3.786, 23.659], [5.656, 9.351, 21.846], [10.219, 3.74, 18.385], [2.964, 2.07, 19.533], [5.72, 6.766, 19.548], [1.918, 9.161, 19.453], [6.368, 3.752, 18.917], [4.625, 6.743, 15.487], [0.408, 6.597, 23.602], [3.909, 1.346, 23.608], [2.158, 4.1, 21.844], [5.03, 4.919, 16.133], [6.707, 9.596, 18.587], [9.16, 9.355, 21.842], [2.16, 1.374, 21.654], [9.161, 6.626, 21.648], [9.158, 2.634, 23.229], [0.409, 9.038, 23.66], [9.288, 1.102, 19.449], [7.405, 3.784, 23.655], [5.654, 1.372, 21.648], [7.409, 1.345, 23.599], [9.212, 6.651, 19.3], [2.46, 5.47, 18.894], [5.658, 6.623, 21.65], [2.466, 7.4, 18.933], [5.656, 2.635, 23.229], [9.157, 4.103, 21.841], [9.163, 1.375, 21.646], [0.407, 5.22, 22.134], [2.16, 6.622, 21.65], [7.408, 10.468, 22.133], [0.373, 10.349, 20.023], [3.908, 3.787, 23.661], [5.584, 8.961, 13.049], [7.407, 5.22, 22.134], [3.908, 10.469, 22.139], [0.42, 5.509, 19.73], [8.992, 5.335, 17.955], [8.142, 0.108, 17.531], [7.55, 7.82, 19.081], [3.334, 0.04, 19.684], [2.161, 9.349, 21.842], [9.159, 7.887, 23.23], [5.481, 0.175, 17.312], [3.908, 6.595, 23.606], [0.408, 1.345, 23.605], [5.655, 4.101, 21.839], [5.082, 8.488, 18.997], [7.408, 9.036, 23.659], [4.719, 2.808, 19.495], [0.446, 4.064, 16.458], [5.772, 5.536, 17.943], [4.115, 3.084, 15.113], [10.441, 3.89, 13.429], [6.367, 6.517, 13.12], [1.632, 4.871, 12.52], [6.216, 1.318, 15.009], [6.364, 4.509, 14.76], [3.814, 0.576, 14.617], [10.341, 0.916, 16.129], [1.784, 3.54, 18.953], [10.436, 1.638, 17.782], [2.239, 3.274, 15.931], [2.929, 1.816, 17.454], [10.428, 9.616, 15.877], [7.193, 8.152, 12.12], [1.902, 0.157, 13.577], [1.454, 1.401, 15.225], [3.654, 10.687, 16.644], [0.679, 9.161, 12.644], [10.443, 8.221, 18.33], [9.419, 2.403, 13.554], [7.249, 4.173, 12.362], [4.545, 7.462, 13.687], [8.484, 9.401, 12.944], [7.468, 0.128, 20.046]]}, "run_times": ["melt and quench of 2 cells with the learned potential PET-MAD, 64 runs (167 atoms): 2,105 to 6,058 s each on 4 vCPUs (AMD EPYC, Intel Xeon).", "r²SCAN relaxation, 128 runs (167 atoms): 113 to 1,350 s each on 16 vCPUs (AMD EPYC, Intel Xeon).", "HSE06 single point, 4 runs (167 atoms): 551 to 1,048 s each on 16 vCPUs (Intel Xeon)."]}